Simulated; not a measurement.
{"property": "capture of carriers at a defect's level", "host": "wurtzite AlN", "formula": "AlN", "space_group": "P6_3mc", "defect": "Li on a site of Al next to an interstitial H", "symbol": "Li_Al–H_i", "level": "(+1/0)", "series": ["Capture at the levels of Li_Al–H_i in wurtzite AlN", "Capture at the (+1/0) level of Li_Al in wurtzite AlN, alone and with a neighbouring defect", "Capture at the (+1/0) level of H_i in wurtzite AlN, alone and with a neighbouring defect"], "method": "Every value is calculated by DFT, and not measured, in our plane-wave PAW DFT code. Each is under its method's name: the screened hybrid HSE06; DD-r²SCAN, which is r²SCAN with a share of 1/ε∞ = 0.236 of unscreened exact exchange; the middle-range hybrid HISS; or plain r²SCAN, whose gap is too narrow. The cell has 160 sites, on r²SCAN's lattice, with one mean-value k-point and smooth cutoffs centred on 480 eV (HSE06 and HISS) and 510 eV (DD-r²SCAN and r²SCAN). Each charge's start came from a search of many sites, shapes and spins in r²SCAN and HSE06, on an earlier build. HSE06 relaxed those starts. To find two states that a downhill path joins, one charge's structure is then given the other charge and relaxed. Each method relaxed both states at those spins, and followed each along the line through the minima, with closed shells kept unpolarised. Lower electronic states were searched for at both minima's structures, and not at the other points. The points take a looser SCF tolerance than the default, which moved a test's energy by under 0.2 meV. Where the carrier leaves its orbital on the defect, the difference of the two curves is extended as a straight line. Levels have Kumagai and Oba's correction (Phys. Rev. B 89, 195205), and count from that method's own band edges. The ions beyond the cell are added, as a second vibration that a point charge displaces, to the relaxation energies, Huang–Rhys factors, light, barriers and cross-sections. Cross-sections follow Alkauskas, Yan and Van de Walle (Phys. Rev. B 90, 075202), on each method's anharmonic curves. All take HSE06's electron–phonon coupling with the bands within 26 meV of the edge, uncorrected for the cell's charge, and a point charge's Sommerfeld factor at HSE06's harmonic mean mass. That analysis is by our own code. There is no spin–orbit coupling, dispersion term, vibrational entropy or narrowing of the gap by vibrations.", "lab_check": {"result": "This kind missed most of the marks that were set before it was compared with measurements. Only its levels passed. The figures are HSE06's, mostly for Si, Ge and GaN, and no gate oxide or silicon nitride was checked.", "levels": "Passed in HSE06 and DD-r²SCAN, and missed in the other two. 55 of 57 were found, and missed by 0.13 eV on average (10% of the gap), and by up to 0.67. DD-r²SCAN's missed by 0.13, HISS's by 0.18 and r²SCAN's by 0.28. Differences within a host missed by 0.14 eV, which is 90% of their mean size, though those over 0.2 eV had the right sign in 93% of pairs. The only three in oxides (Ga₂O₃ and ZnO) were all about 0.4 eV too shallow (34 to 71% of their depth). HSE06's gaps of GaN and AlN are 8% too narrow, and the other hybrids' 5 to 16% too wide. Oxides' gaps may be further off.", "relaxation_energies": "Missed. 20 were too large by 0.17 eV on average (53% of the measured mean), as an offset and not a factor, and the other hybrids' were larger still. In GaN about 0.07 eV of that comes from how the measured ones are defined. Changes within a host were good to 28%, and those over 0.1 eV had the right sign in 96% of pairs. Ten phonon energies were 37% too low, largely as they leave out the ions beyond the cell.", "light": "Missed. All 16 energies were too low, by 0.45 eV on average (17%; DD-r²SCAN's missed by 12% and HISS's by 11%) and by up to 1.3 in ZnO, though changes over 0.2 eV within a host all had the right sign. Ten widths in GaN were within 11% on average, but their order was unreliable.", "cross_sections": "Missed badly. 30 of 44 got a value. The 16 that release under three times their relaxation energy were off by a median factor of 10, and by up to 10⁵. The other 14 were off by a median factor of about 6,000, and by up to 10¹⁰ or more, nearly all too low, as were all 7 at attractive centres.", "barriers": "Missed. The cross-sections' own had a value for only 11, which missed by 0.02 eV on average, or as much as their size. Of the 16 classical barriers on the curves, 8 were under 0.1 eV, and the rest were 0.12 to 2.3 eV. So a high barrier or a small cross-section here doesn't show that the real capture is slow."}, "known_error": "A random sample, of 69 levels of 25 defects, was repeated in HSE06 in a cell about twice as large, at one k-point. In gaps over 2 eV the levels moved by 0.3% of the gap on average, the relaxation energies by 1.5% of their mean and the barriers by 5% of theirs. In narrower gaps those were 1.3%, 7% and 27%, the last mostly in a few cases. Cross-sections typically moved under twofold, but at worst by over 10⁵ (in Ge). By the later, fuller set of those repeats, about one in nine distances between the minima, and one in seven Huang–Rhys factors, moved by 10% or more. Searching 26 crossings in all coordinates changed their barriers by about 20% of their mean, and lowered 5 by over 0.1 eV. In a small cell, VASP's HSE06 repeated 172 sums of the two relaxation energies to 0.3% of their mean in the wider gaps, and to 0.5% in the narrower. In one more it ended in another electronic state, and was 55% higher. A barrier that rests on an extended curve is rough. Searching 61 defects again, with three times the random moves, found a lower state at 7 of their 183 stable charges (4%).", "definitions": "Q is the mass-weighted distance along the straight line from the higher charge's minimum (x = 0) to the lower's (x = 1). A charge's relaxation energy is its energy at the other's structure above its own minimum. Its phonon energy is from the cell's curvature along Q about that minimum, and its Huang–Rhys factor counts the phonons in its relaxation. A barrier on the curves is the least classical energy at which the two states meet, with the carrier at its band's edge. Tunnelling or a crossing off the line can make a real activation energy far lower, and a repulsive centre's field adds to it. Marcus's is (released − λ)²/4λ, for the mean relaxation energy λ, where the two are within twofold. A capture is inverted if it releases more than the final charge's relaxation energy. Light's energies are vertical ones, between the level and that band's edge. They're given where they lie in the gap and both charges keep the carrier on the defect, and don't show that it glows. A width is at half height, for a Gaussian. It takes one vibration along the line for all those in the cell, and so is narrower than they would give wherever soft and stiff ones both take part. A cross-section is for direct capture by many phonons alone, into one final structure, and is the coefficient over √(3kT/m), with the density-of-states mass. It leaves out capture through excited or hydrogen-like states, other vibrations, Auger capture and light, so a real one can be far larger. The carrier is taken to be in its band, though many oxides trap holes by themselves. A host's atom between the sites, with an empty site beside it, has sometimes just swung aside by about 1 Å, with its bonds whole. A small v is a vacancy.", "notes_with_values_in_HSE06_unless_they_name_another_method": ["Some of these results are doubtful; see the notes after them."], "band_gap_eV": {"HSE06": 5.59, "DD-r²SCAN": 6.65, "HISS": 6.62, "r²SCAN": 4.91}, "level_above_valence_band_eV": {"HSE06": 0.53, "DD-r²SCAN": 1.07, "HISS": 0.99, "r²SCAN": 0.09}, "distance_between_the_minima_u½Å": {"HSE06": 1.34, "DD-r²SCAN": 1.35, "HISS": 1.38, "r²SCAN": 1.08}, "longest_move_of_an_atom_Å": {"HSE06": 0.18, "DD-r²SCAN": 0.17, "HISS": 0.17, "r²SCAN": 0.13}, "part_of_each_relaxation_energy_from_ions_beyond_the_cell_eV": 0.2, "states": [{"charge": 1, "net_spin_μB": 2, "structure_in_HSE06": "One Li lies 0.86 Å from a 4-fold site of Al, with 4 N at 1.89 to 2.16 Å, 1 H at 1.91 Å and 3 Al at 2.49 to 2.54 Å. One H lies between the sites, with 1 N at 1.02 Å. Those two atoms are 1.91 Å apart.", "relaxation_is_a_rough_one_from_an_extended_curve_in": "r²SCAN", "relaxation_energy_eV": {"HSE06": 0.68, "DD-r²SCAN": 0.85, "HISS": 0.96, "r²SCAN": 0.45}, "phonon_energy_meV": {"HSE06": 53, "DD-r²SCAN": 56, "HISS": 58, "r²SCAN": 47}, "Huang_Rhys_factor": {"HSE06": 11.0, "DD-r²SCAN": 13.0, "HISS": 15.0, "r²SCAN": 7.1}}, {"charge": 0, "net_spin_μB": 1, "structure_in_HSE06": "One Li lies 0.78 Å from a 4-fold site of Al, with 1 H at 1.83 Å, 4 N at 1.88 to 2.26 Å and 3 Al at 2.51 to 2.62 Å. One H lies between the sites, with 1 N at 1.01 Å. Those two atoms are 1.83 Å apart.", "relaxation_energy_eV": {"HSE06": 0.77, "DD-r²SCAN": 0.93, "HISS": 1.01, "r²SCAN": 0.49}, "phonon_energy_meV": {"HSE06": 57, "DD-r²SCAN": 60, "HISS": 62, "r²SCAN": 55}, "Huang_Rhys_factor": {"HSE06": 12.0, "DD-r²SCAN": 14.0, "HISS": 15.0, "r²SCAN": 7.1}}], "electron_capture": {"reaction": "Li_Al–H_i(+1) + e⁻ → Li_Al–H_i(0)", "centre": "attractive", "energy_released_eV": {"HSE06": 5.06, "DD-r²SCAN": 5.58, "HISS": 5.63, "r²SCAN": 4.82}, "barrier_rests_on_an_extended_curve_in": "HSE06, DD-r²SCAN, HISS and r²SCAN", "barrier_on_the_curves_eV": {"HSE06": "over 2.5", "DD-r²SCAN": "over 2.5", "HISS": "over 2.5", "r²SCAN": "over 2.5"}, "Marcus's_barrier_eV": {"HSE06": "over 2.5", "DD-r²SCAN": "over 2.5", "HISS": "over 2.5", "r²SCAN": "over 2.5"}, "emitted_light_eV": {"HSE06": 4.29, "DD-r²SCAN": 4.65, "HISS": 4.62, "r²SCAN": 4.33}, "its_width_at_0_K_eV": {"DD-r²SCAN": 0.57, "HISS": 0.62, "r²SCAN": 0.42}, "absorbed_light_that_frees_the_carrier_eV": {"DD-r²SCAN": 6.43, "HISS": 6.59}, "doubts_on_the_cross_section": "In HSE06 the capture releases over three times its relaxation energy, where one vibration gives far too little, and other routes usually take over. The coupling was taken at a minimum beyond the stretch over which the curves follow one orbital, so it may be another orbital's. An attractive centre often captures much faster through its hydrogen-like states.", "direct_multiphonon_cross_section_at_300_K_cm²": {"HSE06": "under 1e-24", "DD-r²SCAN": "under 1e-24", "HISS": "under 1e-24", "r²SCAN": "under 1e-24"}, "in_HSE06": {"coupling_eV_per_u½Å": 0.02, "coupling_taken_at": "Li_Al–H_i(0)", "Sommerfeld_factor_at_300_K": 11.0}}, "hole_capture": {"reaction": "Li_Al–H_i(0) + h⁺ → Li_Al–H_i(+1)", "centre": "neutral", "energy_released_eV": {"HSE06": 0.53, "DD-r²SCAN": 1.07, "HISS": 0.99, "r²SCAN": 0.09}, "barrier_rests_on_an_extended_curve_in": "HSE06 and DD-r²SCAN", "barrier_on_the_curves_eV": {"HSE06": 0.02, "DD-r²SCAN": 0.01, "HISS": 0.0, "r²SCAN": 0.08}, "Marcus's_barrier_eV": {"HSE06": 0.01, "DD-r²SCAN": 0.01, "HISS": 0.0, "r²SCAN": 0.08}, "emitted_light_eV": {"DD-r²SCAN": 0.22}, "absorbed_light_that_frees_the_carrier_eV": {"HSE06": 1.31, "DD-r²SCAN": 2.0, "HISS": 2.0, "r²SCAN": 0.58}, "doubts_on_the_cross_section": "The coupling was taken at a minimum beyond the stretch over which the curves follow one orbital, so it may be another orbital's.", "direct_multiphonon_cross_section_at_300_K_cm²": {"HSE06": 7.1e-16, "DD-r²SCAN": 8.6e-16, "HISS": 1e-15, "r²SCAN": 5.8e-17}, "its_range_among_the_hybrids_in_decades": 0.1, "in_HSE06": {"coupling_eV_per_u½Å": 0.014, "coupling_taken_at": "Li_Al–H_i(+1)", "Sommerfeld_factor_at_300_K": 1.0, "coefficient_at_300_K_cm³_per_s": 6.6e-09, "cross_section_cm²": {"150 K": 1.1e-15, "450 K": 5.4e-16}, "its_activation_energy_near_300_K_eV": -0.02}}, "agreement_between_methods": {"the_level_lies": {"in the gap's lower half": "HSE06, DD-r²SCAN, HISS and r²SCAN"}, "the_lower_barrier_on_the_curves_is": {"the hole's": "HSE06, DD-r²SCAN, HISS and r²SCAN"}, "the_electron's_capture_is": {"inverted": "HSE06, DD-r²SCAN, HISS and r²SCAN"}, "the_hole's_capture_is": {"not inverted": "HSE06 and r²SCAN", "inverted": "DD-r²SCAN and HISS"}, "range_of_λ_among_the_hybrids_as_percent_of_its_mean": 30}, "atoms_in_HSE06": {"orbital_that_takes_the_carrier": "By Löwdin's projections at x = 0.5 and one k-point, which can make like atoms differ, it has 60% on N4 (mostly p), 7% on N2 (mostly p) and 6% on N6 (mostly p), and 4% on the half of the atoms that is furthest from the defect.", "bonds_and_near_distances_that_change_most_Å_from_+1_to_0": ["N4–Li1 2.029 → 1.879", "N5–Li1 2.161 → 2.256", "Al5–N4 1.940 → 1.851", "Al4–Li1 2.541 → 2.624", "N4–Al6 1.897 → 1.824", "Li1–H1 1.906 → 1.834"], "columns": "atom | place at x = 0, in Å from the defect's middle | move to x = 1, in Å | moments at x = 0 and 1, in μB | Bader charges likewise", "nearest_atoms": ["Li1 | 0.10 0.06 -0.95 | -0.03 -0.07 0.08 | 0.05 0.02 | 0.86 0.86", "H1 | -0.10 -0.06 0.95 | 0.18 0.00 0.03 | 0.01 0.00 | 0.32 0.32", "N1 | 0.07 0.04 1.94 | 0.01 0.00 0.04 | 0.01 0.01 | -2.02 -2.03", "N2 | -1.52 -0.88 -0.71 | -0.06 -0.01 -0.02 | 0.05 0.02 | -2.40 -2.43", "N3 | 0.08 2.08 -0.78 | 0.00 0.00 0.00 | 0.68 0.68 | -1.81 -1.81", "N4 | 1.84 -0.97 -0.78 | -0.11 0.08 0.05 | 0.67 0.02 | -1.81 -2.43", "N5 | 0.08 0.04 -3.11 | 0.00 -0.01 -0.01 | 0.01 0.01 | -2.49 -2.49", "Al1 | -1.52 -0.88 2.45 | 0.01 0.00 -0.02 | 0.00 0.00 | 2.48 2.48", "Al2 | 1.66 -0.88 2.43 | 0.01 0.00 0.00 | 0.00 0.00 | 2.48 2.48", "Al3 | 0.07 1.88 2.44 | 0.00 0.00 0.00 | 0.00 0.00 | 2.49 2.48", "Al4 | 0.07 1.89 -2.71 | 0.01 -0.02 0.02 | 0.03 0.03 | 2.48 2.48", "Al5 | 1.67 -0.89 -2.71 | 0.01 0.00 0.13 | 0.03 0.00 | 2.48 2.48", "Al6 | 3.25 0.08 -0.06 | -0.07 -0.05 -0.04 | 0.03 0.00 | 2.48 2.48", "N6 | 4.75 -0.86 -0.68 | 0.01 0.01 0.01 | 0.05 0.00 | -2.45 -2.48", "N7 | -4.59 -0.85 -0.67 | -0.01 0.00 0.00 | 0.01 0.00 | -2.48 -2.48"]}, "curves_in_HSE06": {"columns": "x | Q in u½Å | the cell's energy in eV above its own minimum, of Li_Al–H_i(+1) | of Li_Al–H_i(0). Brackets mark a point that the curve leaves out, as one charge's electrons are changing their state there or before it, and a dash one that wasn't obtained.", "points": ["-2.04 | -2.73 | 2.592 | –", "-1.50 | -2.00 | 1.398 | –", "-0.98 | -1.32 | 0.602 | –", "-0.49 | -0.65 | 0.147 | (0.871)", "0.00 | 0.00 | 0.000 | (0.574)", "0.25 | 0.33 | 0.037 | 0.365", "0.50 | 0.67 | 0.145 | 0.169", "0.75 | 1.00 | 0.307 | 0.043", "1.00 | 1.34 | (0.480) | 0.000", "1.45 | 1.94 | (0.774) | 0.148", "1.90 | 2.55 | (1.272) | 0.610", "2.36 | 3.15 | – | 1.410", "2.82 | 3.78 | – | 2.611"]}, "host_crystal": {"primitive_cell_Å": ["3.1071 0.0000 0.0000", "-1.5536 2.6908 0.0000", "0.0000 0.0000 4.9789"], "supercell_matrix": [[-4, 0, 0], [1, -2, 2], [2, 5, 0]], "nearest_image_Å": 12.4, "means_over_directions_in_r²SCAN": {"optical_permittivity": 4.24, "static_permittivity": 8.23, "mean_longitudinal_optical_phonon_meV": 113}, "masses_of_one_band_and_valley_in_HSE06": {"electron": {"density_of_states": 0.3, "harmonic_mean": 0.3}, "hole": {"density_of_states": 1.6, "harmonic_mean": 0.64}}}, "notes_on_the_results": {"notes_with_values_in_HSE06_unless_they_name_another_method": ["In the search for starts Li_Al–H_i(+1) had another spin within 0.1 eV, so its spin is undecided.", "In HSE06 and DD-r²SCAN the carrier changes its orbital on the defect between the minima. The curves keep to one orbital, so barriers beyond that change are less sure.", "In r²SCAN the carrier moves to other atoms on the way to the conduction band, and the curves follow it. Its first orbital might give a lower barrier."]}, "run_times": ["HSE06 relaxation and search for lower electronic states in our DFT code, 3 runs (161 atoms): 19 to 25 s each on one H100.", "HSE06 in our DFT code: both charges' relaxations, the points of both curves, and the searches for lower electronic states (161 atoms): 137 s on one H100.", "HSE06 relaxation of the perfect supercell, and band edges in the primitive cell, in our DFT code (160 atoms): 16 s on one H200.", "HSE06 electron–phonon couplings with the band edges in our DFT code (161 atoms): 113 s on one H100.", "DD-r²SCAN in our DFT code: both charges' relaxations, the points of both curves, and the searches for lower electronic states (161 atoms): 176 s on one H100.", "DD-r²SCAN relaxation of the perfect supercell, and band edges in the primitive cell, in our DFT code (160 atoms): 17 s on one H200.", "HISS in our DFT code: both charges' relaxations, the points of both curves, and the searches for lower electronic states (161 atoms): 183 s on one H100.", "HISS relaxation of the perfect supercell, and band edges in the primitive cell, in our DFT code (160 atoms): 34 s on one H200.", "r²SCAN in our DFT code: both charges' relaxations, the points of both curves, and the searches for lower electronic states (161 atoms): 622 s on 32 vCPUs (AMD EPYC 9755).", "r²SCAN relaxation of the perfect supercell, and band edges in the primitive cell, in our DFT code (160 atoms): 12 s on one H200."]}